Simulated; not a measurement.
{"formula": "Fe2TcI8", "space_group": "C2/m", "property": "electric field gradients and quadrupole couplings", "method": {"name": "r²SCAN+U+rVV10 (U = 2.5 eV on Fe)", "program": "dft", "known_error": "In our tests on 74 crystals, none a known magnet or with a U, 83 quadrupole couplings lay typically 10% from the measured ones, but small ones can be far off, and in four salts with nearly degenerate d orbitals Fe's Mössbauer splittings were mostly 1.6 to 3 times too large."}, "notes": ["The gradients are for atoms at rest. Vzz is the tensor's principal value of largest size. A coupling is the size of eQVzz/h, for the isotope's tabulated quadrupole moment Q (Stone, IAEA, INDC(NDS)-0833, 2021). A site's number counts its element's sites in the structure's order.", "Spin–orbit coupling is left out, which can move the gradients at and beside I. In our tests it moved some heavy elements' by next to nothing, and Bi's in Bi₂Se₃ by over half.", "The gradients are those of the magnetic state, whose order, uneven filling of the orbitals or slight distortion can give a site a gradient or an asymmetry that the structure's symmetry forbids. Where it makes a site's atoms differ, the largest is given. An NQR line leaves out the hyperfine field of that order, which would split it.", "The remaining notes are on the crystal's structure and ground state.", "With spin–orbit coupling a gap in r²SCAN+U+rVV10 is usually too narrow, so it needn't be nearer the real one than the gap without.", "r²SCAN+U+rVV10 can choose the wrong magnetic order, or give one to a crystal that really has none."], "caution": "Some of these results are doubtful; see the notes after them.", "structure": {"cell": {"a": 14.518, "b": 8.217, "c": 6.858, "beta": 89.13}, "sites": [["Fe", "4i", 0.1683, 0, 0.5769], ["Tc", "2a", 0, 0, 0], ["I", "4i", 0.1662, 0, 0.1905], ["I", "4i", 0.3357, 0, 0.6843], ["I", "8j", 0.0701, 0.2364, 0.7573]], "relaxed_in": "r²SCAN+U+rVV10 (U = 2.5 eV on Fe)", "starting_structure": "a calculated one from the Alexandria database"}, "values": {"sites": {"Fe": {"Vzz_1e21_V_per_m2": 16.1, "asymmetry": 0.65}, "Tc": {"Vzz_1e21_V_per_m2": 0.82, "asymmetry": 0.08, "isotope": "99Tc", "quadrupole_coupling_size_MHz": 2.56, "highest_NQR_line_MHz": 0.427}, "I1": {"Vzz_1e21_V_per_m2": 45.8, "asymmetry": 0.8, "Vzz_axis": "towards a neighbouring Tc", "isotope": "127I", "quadrupole_coupling_size_MHz": 762, "highest_NQR_line_MHz": 208}, "I2": {"Vzz_1e21_V_per_m2": 27.5, "asymmetry": 0.23, "Vzz_axis": "towards a neighbouring Fe", "isotope": "127I", "quadrupole_coupling_size_MHz": 457, "highest_NQR_line_MHz": 136}, "I3": {"Vzz_1e21_V_per_m2": 37.9, "asymmetry": 0.92, "Vzz_axis": "towards a neighbouring Tc", "isotope": "127I", "quadrupole_coupling_size_MHz": 630, "highest_NQR_line_MHz": 169}}}, "ground_state": {"method": "r²SCAN+U+rVV10", "program": "dft", "energy_above_hull_meV_per_atom": 70, "magnetic_order": "antiferromagnetic", "kind_of_order_is_decided_in_this_method": false}, "notes_on_the_results": {"notes": ["By Löwdin's projections, I1's p orbital along the axis of Vzz holds 1.56 electrons, and the two across it 1.86 each on average; I2's p orbital along the axis of Vzz holds 1.71 electrons, and the two across it 1.90 each on average; I3's p orbital along the axis of Vzz holds 1.57 electrons, and the two across it 1.84 each on average. These counts move charge from anions to cations, so they compare only between sites with like neighbours, and to about 0.03 electron. In our tests such counts followed large changes of a gradient, but not always those of about 10%.", "Where the asymmetry is near 1, Vzz's sign and axis say little.", "The remaining notes are on the crystal's structure and ground state.", "The crystal's relaxation moved far from the starting structure.", "The magnetic order is undecided, since the lowest states are too close to rank with confidence.", "The gap depends on the order: in r²SCAN+U+rVV10 and on the same k-points, another state, with a net moment of 5.0 μB per formula unit, has a gap that is 0.14 eV narrower.", "In its magnetic order, a distortion strains the crystal by up to 0.2% and shifts atoms by up to 0.02 Å, which is averaged out in the structure that is given.", "The electrons with a U may settle in several states, and this is the lowest that a search found in this cell.", "The ground state's band edges weren't searched for again with spin–orbit coupling, so its gap with that may be too wide.", "The crystal has moments on Tc, which has no U, and in our tests on such compounds the gap in r²SCAN+U+rVV10 was typically a third of HSE06's."]}, "run_times": {"this_property": ["r²SCAN+U+rVV10 single point with electric field gradients (22 atoms, 72 k-points, spin-polarised): 2.7 min on 16 vCPUs (Intel Xeon).", "r²SCAN+U+rVV10 single point (22 atoms, 72 k-points, spin-polarised): 3.6 min on 16 vCPUs (Intel Xeon).", "Together these used 1.7 vCPU-hours."]}}